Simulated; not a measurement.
{"formula": "Zr4CuP", "space_group": "P4/mcc", "property": "surface energy and work function", "of": {"face": "(1 0 1)", "termination": "2 Zr, with CuP at 0.39 Å beneath it as cut"}, "method": {"name": "r²SCAN on a slab", "program": "dft", "known_error": "In our r²SCAN tests, work functions were 0.2 eV too low on average and up to 0.7 (37 faces of 16 crystals), and five elements' mean surface energies within 21% of measurement; compounds' are untested."}, "notes": ["The surface stress is rough: in our test on one face of a metal, it went from 0.8 to 1.9 N/m with the mesh and the thickness.", "The slab is bare and stoichiometric. A learned potential (PET-OMat) chose its cut and starting positions, from which r²SCAN relaxed it. A reconstruction may have been missed, and no other thickness was tried."], "structure": {"cell": {"a": 6.499, "c": 5.355}, "sites": [["Zr", "8m", 0.1599, 0.3465, 0], ["Cu", "2a", 0, 0, 0.25], ["P", "2c", 0.5, 0.5, 0.25]], "relaxed_in": "r²SCAN", "starting_structure": "a calculated one from the Materials Project", "slab": {"atoms": 36, "thickness_A": 12.4, "surface_cell": {"a": 6.5, "b": 8.42, "gamma": 90.0}}}, "values": {"surface_energy_J_per_m2": 1.78, "work_function_eV": 3.43, "tensile_surface_stress_averaged_over_directions_N_per_m": 1.9, "outer_atoms_move_out_from_slab_middle_A": {"Zr": -0.17}}, "ground_state": {"method": "r²SCAN", "program": "dft", "energy_above_hull_meV_per_atom": 65, "magnetic_order": "none"}, "notes_on_the_results": {"notes": ["The cut breaks 32.9 Zr–Zr (2.88 to 3.51 Å), 7.3 Zr–Cu (2.82 Å), 7.3 Zr–P (2.77 Å), 1.8 Cu–Cu (2.68 Å) and 1.8 P–P (2.68 Å) bonds per nm², for the two new faces together."]}, "run_times": {"this_property": ["The learned potential PET-OMat, first guess at the structure, which DFT may not use (12 atoms): 7 s on 4 vCPUs (Intel Xeon).", "The learned potential PET-OMat, screening and relaxations of candidate slabs, 4 runs (at most 112 atoms): from 37 s (1 face) to 3.1 min (13 faces) on 16 vCPUs, summing to 5.5 min.", "r²SCAN relaxation in a fixed cell, 5 runs (cell with vacuum): from 29 s (24 atoms, 36 k-points, 5 steps) to 92 s (36 atoms, 30 k-points, 6 steps) on 16 vCPUs (AMD EPYC), summing to 4.7 min.", "r²SCAN single point, 6 runs: from 22 s (24 atoms, 99 k-points, cell with vacuum) to 86 s (48 atoms, 36 k-points, cell with vacuum) on 16 vCPUs (AMD EPYC), summing to 5.0 min.", "r²SCAN single point, 4 runs: from 25 s (12 atoms, 1,053 k-points) to 89 s (24 atoms, 468 k-points) on 4 vCPUs, summing to 3.4 min.", "Together these used 4.3 vCPU-hours.", "These runs were for 5 cuts of its faces together."]}}